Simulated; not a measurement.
{"material": "amorphous SiO₂/largely crystalline HfO₂ with an oxide layer of 75% Sn and 25% Y", "family": "dipole layers between amorphous silica and largely crystalline hafnia", "design": {"dopant": "Sn", "codopant": "Y", "share": 25}, "added_cations_1e14_per_cm2": {"Sn": 5.44, "Y": 1.81}, "method": "Learned potentials made this structure. NEP89 quenched the two films, and PET-MAD relaxed them, and then, with every mass set to 25 u, melted the middle of the stack at 5000 K, held it at 3200 K for 4.5 ps, cooled it to 1400 K in 9 ps and then to 100 K, and relaxed it. r²SCAN at 500 eV (PAW, Γ point, dipole correction) then relaxed it for up to 12 steps, towards 0.12 eV/Å. Atoms tagged 0 stayed where the potentials put them, and those tagged 2 moved as one body. The undoped stacks' and crystalline oxides' values were calculated beforehand in the DFT code, with the same PAW files. A threshold shift is the vacuum step of a blank, which is the same stack with a layer of HfO₂, less this stack's.", "check_against_measurements": "This method missed its check: for six elements, differences between mean shifts were 0.32 V off, where 0.25 was allowed and predicting no change gives 0.44. That supports a large change's direction, and not its size. The other quantities are unchecked. No measured shift was compared for Sn. Measured with Y alone, in other stacks: −0.14 V for 0.1 nm of its oxide, and −0.22 V for 0.7 nm (Zheng et al., IEEE Transactions on Electron Devices, 2022).", "limits": "There is no silicon channel, gate metal or fixed charge, and the layer was put at the interface by hand. The potentials have no explicit long-range electrostatics. PET-MAD's energies favour large dipoles more than r²SCAN's do, so it probably exaggerates differences between layers. The slab's free faces can set its gap. The melt's height is fixed by an assumed volume for each oxide, which the added thickness mostly repeats.", "note": "This is one small glass. Its step scatters from glass to glass by 0.6 to 1.2 V, depending on the layer, so only the mean of many is a prediction. A state's shares are as the DFT code divides it among the atoms, and another division would give other shares.", "zero_of_the_shifts": "The blank only adds HfO₂ to HfO₂, which should shift nothing, yet its vacuum step lies 0.26 ± 0.05 V from that of the stack with no layer, for an unknown cause. So the zero of these shifts is unsure by about that much, and those from the blank were mostly more negative than the measured ones. This layer's mean shift is negative from the blank and positive from the stack with no layer, so the calculation doesn't show which way it moves a threshold.", "threshold_shift_of_all_cells_V": {"mean": -0.056, "standard_error": 0.067, "cells": 123, "mean_from_the_stack_with_no_layer": 0.187}, "r2SCAN": {"vacuum_step_hafnia_less_silica_eV": 0.04, "slab_gap_eV": 2.474, "highest_filled_state_shares": {"Si": 0.0, "O": 0.95, "Hf": 0.05, "Sn": 0.0, "Y": 0.0}, "lowest_empty_state_shares": {"Si": 0.04, "O": 0.59, "Hf": 0.04, "Sn": 0.31, "Y": 0.02}, "threshold_shift_V": -1.444, "largest_force_left_eV_per_angstrom": 0.057, "dopants": {"Sn": {"effective_coordination_number": 5.4, "oxygen_bond_angstrom": 2.062, "share_of_its_oxygens_on_Si": 0.21, "share_of_its_oxygens_on_Hf": 0.67}, "Y": {"effective_coordination_number": 5.37, "oxygen_bond_angstrom": 2.241, "share_of_its_oxygens_on_Si": 0.08, "share_of_its_oxygens_on_Hf": 0.67}}, "Si_O_Si_bridges": 44, "oxygens_on_one_Si": 7, "O_O_bonds": 0}, "structure_from_the_learned_potentials": {"cell_angstrom": [10.5, 10.5, 29.0], "elements": "Si O Si O O Si Si O Si O O O O Si O Si O O O O Si O Si O O Si Si Si O O O O Si O O Si O O O Si O O O Si O Si O O O O O O O Si Si O O O O O O O Si Si Si O Si O O Si O O O Hf O O O Hf Hf O Hf O O O O O O O O O O Hf O O O Hf O O O Hf O O O O O Hf O O O Hf O Hf O Hf Hf O Hf O O O O O Hf Hf O Hf Hf O O O Hf O Hf Hf O O Hf O O O Hf O Hf Hf O Sn O O O O O O Sn Sn Sn O Sn O O Sn O O Y Y O O O", "tags": "00001100011011111111101000011110101011010100110101001100111000000000110012211121221212212221111111212211222122122122121112221111221221122122211111111111111111111111111", "positions_angstrom": [[4.75, 7.036, 8.521], [2.42, 5.132, 5.776], [0.911, 1.338, 6.04], [9.968, 1.146, 5.271], [7.959, 0.624, 11.822], [7.445, 5.769, 9.198], [4.015, 5.354, 6.153], [6.361, 6.863, 8.731], [9.177, 10.267, 5.704], [8.616, 6.481, 10.021], [5.305, 1.154, 11.742], [8.077, 5.046, 7.874], [0.726, 4.577, 12.457], [4.873, 0.004, 10.682], [6.711, 4.824, 10.313], [9.459, 7.572, 10.848], [2.5, 4.411, 10.476], [10.228, 8.303, 9.631], [4.552, 0.641, 9.242], [2.174, 8.658, 9.37], [1.405, 4.65, 9.287], [4.184, 5.686, 7.762], [3.052, 8.292, 10.671], [8.884, 2.545, 7.986], [4.571, 6.675, 5.365], [6.017, 2.934, 6.128], [1.333, 4.062, 6.369], [6.736, 1.765, 11.333], [2.424, 7.873, 12.068], [6.195, 9.534, 10.597], [3.64, 9.708, 11.239], [9.097, 10.41, 7.344], [9.954, 4.108, 11.548], [2.568, 8.235, 5.384], [2.656, 2.747, 12.561], [8.727, 3.839, 7.013], [0.13, 10.5, 12.064], [6.899, 1.601, 9.725], [7.56, 3.459, 5.924], [7.193, 9.489, 11.892], [10.188, 4.301, 6.376], [6.889, 3.078, 12.168], [1.618, 2.688, 5.534], [0.97, 7.788, 8.737], [1.279, 6.218, 8.919], [9.61, 0.98, 11.353], [4.386, 8.223, 7.461], [9.712, 2.511, 11.781], [6.209, 0.022, 7.38], [9.693, 0.766, 9.778], [0.701, 8.116, 7.202], [10.209, 9.089, 5.184], [10.464, 4.22, 9.983], [2.319, 4.228, 12.094], [6.171, 10.5, 5.75], [0.667, 1.459, 7.64], [8.44, 8.589, 11.583], [2.94, 5.414, 13.032], [4.17, 7.294, 10.023], [5.818, 1.536, 5.289], [7.659, 10.104, 5.174], [1.819, 3.884, 7.89], [4.148, 8.184, 5.838], [5.887, 1.155, 8.49], [1.2, 8.951, 5.898], [4.926, 4.071, 5.736], [9.696, 1.158, 8.23], [5.078, 9.391, 5.249], [6.07, 5.542, 12.907], [7.004, 4.693, 11.928], [1.77, 10.483, 5.91], [5.759, 2.565, 7.699], [6.7, 9.298, 17.968], [4.424, 2.326, 23.401], [0.424, 9.33, 21.813], [6.851, 4.157, 20.138], [7.207, 2.372, 18.154], [5.187, 8.91, 19.67], [7.09, 7.576, 22.299], [1.33, 7.511, 20.151], [4.427, 5.825, 23.4], [3.281, 0.577, 23.823], [9.682, 1.611, 18.694], [5.723, 7.575, 23.771], [9.756, 5.9, 18.166], [0.426, 5.828, 21.813], [5.675, 9.329, 21.815], [3.119, 7.302, 14.734], [0.472, 4.076, 23.768], [8.2, 2.326, 22.01], [8.203, 5.827, 22.008], [10.194, 8.948, 16.442], [6.759, 7.544, 20.13], [4.551, 3.973, 18.915], [1.741, 4.119, 20.247], [5.539, 5.937, 19.677], [9.711, 4.035, 19.844], [1.526, 0.571, 20.164], [8.531, 4.077, 23.821], [0.585, 5.677, 19.695], [5.672, 2.328, 21.814], [3.283, 7.577, 23.822], [0.697, 8.827, 14.475], [4.231, 7.346, 20.347], [0.421, 2.325, 21.81], [9.676, 2.325, 23.398], [3.28, 4.077, 23.826], [1.303, 0.02, 17.294], [5.722, 4.076, 23.77], [9.679, 9.326, 23.401], [7.031, 0.617, 20.115], [9.676, 5.825, 23.398], [0.474, 0.578, 23.77], [8.289, 4.183, 18.438], [1.839, 4.077, 22.297], [2.953, 9.328, 22.011], [3.227, 7.499, 16.946], [5.675, 5.826, 21.813], [9.134, 0.214, 16.436], [9.692, 9.328, 18.591], [5.722, 7.197, 15.274], [8.533, 0.578, 23.825], [4.426, 9.327, 23.4], [7.089, 0.577, 22.3], [1.272, 7.95, 17.304], [1.107, 9.288, 19.279], [6.82, 7.47, 16.964], [3.958, 9.356, 16.283], [2.95, 2.328, 22.012], [2.954, 5.826, 22.011], [5.811, 2.32, 19.6], [5.723, 0.578, 23.772], [1.839, 0.576, 22.296], [1.303, 6.857, 13.45], [4.974, 7.334, 18.06], [8.201, 9.327, 22.017], [1.841, 7.577, 22.297], [4.588, 0.831, 18.987], [8.532, 7.574, 23.825], [0.474, 7.578, 23.769], [7.089, 4.077, 22.297], [6.994, 5.71, 17.984], [8.176, 0.258, 18.365], [0.618, 2.411, 19.782], [10.423, 7.045, 12.002], [0.339, 5.212, 16.57], [0.244, 6.274, 14.992], [1.866, 5.477, 17.971], [6.409, 9.383, 13.239], [3.173, 9.15, 18.736], [4.578, 3.613, 14.507], [8.642, 4.871, 12.087], [3.152, 3.888, 17.443], [3.291, 0.342, 17.535], [1.353, 10.44, 13.583], [1.74, 3.788, 15.826], [2.98, 2.447, 14.536], [1.762, 2.553, 18.146], [1.036, 1.585, 14.59], [4.614, 5.583, 14.451], [3.265, 0.339, 13.896], [3.683, 1.996, 16.437], [0.157, 1.872, 16.601], [4.531, 8.997, 14.229], [3.901, 5.516, 16.418], [8.621, 7.842, 16.269], [9.44, 3.759, 16.735]]}, "structure_after_r2SCAN": {"cell_angstrom": [10.5, 10.5, 29.0], "elements": "Si O Si O O Si Si O Si O O O O Si O Si O O O O Si O Si O O Si Si Si O O O O Si O O Si O O O Si O O O Si O Si O O O O O O O Si Si O O O O O O O Si Si Si O Si O O Si O O O Hf O O O Hf Hf O Hf O O O O O O O O O O Hf O O O Hf O O O Hf O O O O O Hf O O O Hf O Hf O Hf Hf O Hf O O O O O Hf Hf O Hf Hf O O O Hf O Hf Hf O O Hf O O O Hf O Hf Hf O Sn O O O O O O Sn Sn Sn O Sn O O Sn O O Y Y O O O", "tags": "00001100011011111111101000011110101011010100110101001100111000000000110012211121221212212221111111212211222122122122121112221111221221122122211111111111111111111111111", "positions_angstrom": [[4.75, 7.036, 8.521], [2.42, 5.132, 5.776], [0.911, 1.338, 6.04], [9.968, 1.146, 5.271], [8.091, 0.43, 11.776], [7.44, 5.743, 9.19], [4.015, 5.354, 6.153], [6.361, 6.863, 8.731], [9.177, 10.267, 5.704], [8.629, 6.404, 10.005], [5.458, 0.996, 11.768], [8.077, 5.046, 7.874], [0.878, 4.299, 12.41], [4.98, -0.107, 10.689], [6.763, 4.719, 10.261], [9.554, 7.408, 10.842], [2.556, 4.229, 10.375], [10.218, 8.248, 9.625], [4.609, 0.603, 9.284], [2.168, 8.659, 9.359], [1.424, 4.62, 9.283], [4.184, 5.686, 7.762], [3.048, 8.264, 10.645], [8.884, 2.545, 7.986], [4.571, 6.675, 5.365], [6.017, 2.934, 6.128], [1.333, 4.062, 6.369], [6.883, 1.577, 11.306], [2.408, 7.921, 12.094], [6.274, 9.375, 10.631], [3.676, 9.658, 11.134], [9.097, 10.41, 7.344], [10.057, 3.912, 11.526], [2.568, 8.235, 5.384], [2.725, 2.353, 12.339], [8.727, 3.839, 7.013], [0.26, 10.21, 11.914], [6.974, 1.486, 9.688], [7.56, 3.459, 5.924], [7.324, 9.315, 11.902], [10.188, 4.301, 6.376], [7.086, 2.903, 12.086], [1.618, 2.688, 5.534], [0.97, 7.788, 8.737], [1.308, 6.207, 8.95], [9.765, 0.782, 11.338], [4.386, 8.223, 7.461], [9.855, 2.314, 11.781], [6.209, 0.022, 7.38], [9.742, 0.708, 9.747], [0.701, 8.116, 7.202], [10.209, 9.089, 5.184], [10.503, 4.128, 9.96], [2.444, 3.861, 11.962], [6.171, 10.5, 5.75], [0.667, 1.459, 7.64], [8.562, 8.38, 11.66], [3.136, 5.063, 12.814], [4.134, 7.23, 10.02], [5.818, 1.536, 5.289], [7.659, 10.104, 5.174], [1.819, 3.884, 7.89], [4.148, 8.184, 5.838], [5.887, 1.155, 8.49], [1.2, 8.951, 5.898], [4.926, 4.071, 5.736], [9.696, 1.158, 8.23], [5.078, 9.391, 5.249], [6.145, 5.281, 12.826], [7.128, 4.509, 11.85], [1.77, 10.483, 5.91], [5.759, 2.565, 7.699], [6.916, 8.45, 17.756], [4.695, 1.369, 23.119], [0.694, 8.373, 21.531], [7.108, 3.23, 19.851], [7.432, 1.456, 17.858], [5.399, 8.02, 19.439], [7.361, 6.619, 22.016], [1.579, 6.552, 19.882], [4.697, 4.868, 23.118], [3.552, -0.38, 23.541], [9.919, 0.744, 18.388], [5.994, 6.617, 23.489], [9.92, 5.029, 17.919], [0.697, 4.871, 21.531], [5.945, 8.372, 21.532], [3.297, 6.789, 14.564], [0.742, 3.119, 23.486], [8.471, 1.369, 21.728], [8.473, 4.869, 21.726], [10.4, 8.091, 16.216], [7.014, 6.617, 19.826], [4.798, 3.115, 18.621], [1.97, 3.162, 19.964], [5.76, 5.034, 19.424], [9.94, 3.097, 19.55], [1.765, -0.357, 19.875], [8.801, 3.119, 23.539], [0.777, 4.73, 19.443], [5.942, 1.37, 21.532], [3.553, 6.62, 23.54], [0.843, 8.231, 14.277], [4.472, 6.445, 20.127], [0.692, 1.368, 21.528], [9.946, 1.368, 23.115], [3.55, 3.12, 23.544], [1.461, -0.851, 16.98], [5.992, 3.118, 23.488], [9.949, 8.368, 23.119], [7.264, -0.277, 19.843], [9.946, 4.868, 23.116], [0.745, -0.38, 23.488], [8.502, 3.285, 18.155], [2.11, 3.119, 22.015], [3.223, 8.37, 21.729], [3.473, 6.891, 16.78], [5.945, 4.869, 21.531], [9.304, -0.656, 16.165], [9.9, 8.459, 18.337], [5.854, 6.586, 15.192], [8.803, -0.379, 23.543], [4.697, 8.369, 23.118], [7.36, -0.381, 22.017], [1.481, 7.083, 17.128], [1.308, 8.33, 19.056], [7.064, 6.633, 16.814], [4.168, 8.767, 16.183], [3.22, 1.37, 21.73], [3.224, 4.868, 21.729], [6.062, 1.421, 19.34], [5.993, -0.379, 23.49], [2.109, -0.382, 22.014], [1.462, 6.392, 13.351], [5.197, 6.507, 17.863], [8.472, 8.37, 21.735], [2.111, 6.619, 22.014], [4.767, 0.007, 18.771], [8.802, 6.616, 23.542], [0.744, 6.62, 23.487], [7.359, 3.119, 22.014], [7.184, 4.788, 17.696], [8.392, -0.604, 18.084], [0.867, 1.476, 19.506], [10.603, 6.741, 11.832], [0.529, 4.393, 16.318], [0.509, 5.67, 14.874], [1.977, 4.467, 17.767], [6.602, 9.191, 13.272], [3.362, 8.32, 18.506], [4.703, 3.066, 14.185], [8.756, 4.706, 12.035], [3.384, 3.084, 17.172], [3.354, -0.275, 17.402], [1.64, 9.72, 13.257], [1.942, 3.025, 15.563], [3.172, 1.785, 14.272], [2.115, 1.537, 17.868], [1.268, 0.845, 14.305], [4.705, 5.036, 14.303], [3.522, -0.248, 13.688], [3.963, 1.287, 16.142], [0.306, 0.984, 16.282], [4.818, 8.471, 14.216], [3.986, 4.847, 16.212], [8.81, 6.996, 16.008], [9.667, 2.909, 16.423]]}, "run_times": ["melt and quench of 2 cells with the learned potential PET-MAD, 64 runs (167 atoms): 2,192 to 5,399 s each on 4 vCPUs (AMD EPYC, Intel Xeon).", "r²SCAN relaxation, 127 runs (167 atoms): 117 to 1,279 s each on 16 vCPUs (AMD EPYC, Intel Xeon).", "HSE06 single point, 4 runs (167 atoms): 496 to 995 s each on 16 vCPUs (AMD EPYC, Intel Xeon)."]}